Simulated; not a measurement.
{"formula": "VFe5", "space_group": "P4/mmm", "property": "optical response and colour of a metal", "method": {"name": "r²SCAN", "program": "dft", "known_error": "In our tests on 21 metals, its reflectance near 633 nm missed the measured one by 4 percentage points in the median, but by 19 to 28 in copper, TiN and AuAl₂, and in an earlier test by 38 in VN."}, "notes": ["The spectrum is that of independent particles, without local fields or spin–orbit coupling. The free electrons' damping isn't calculated, but taken as 0.1 eV. The transitions between bands are smeared by 0.1 eV, and their lifetimes, which would smooth peaks and dips, are left out.", "A reflectance is a flat surface's at normal incidence, and the colour is that of its mirror reflection in daylight. They and ε are means over polarisations. The film is free-standing and has that mean ε, and the sunlight is AM1.5G. The sphere is far smaller than the wavelength, and a value for a range is a mean over photon energy. The dip is the lowest clear local minimum from 390 to 750 nm, and its place is only rough.", "These are the figures of the magnetic order that is given, and can change much with that order. The plasma energy and colour can be far off if the moments are false.", "The lowest plasmon is taken as the first energy at which ε₁ rises through zero with an ε₂ under 2, or under 5 if that zero is sharp. The strongest peak of energy loss can lie far higher.", "The remaining notes are on the crystal's structure and ground state.", "r²SCAN puts the magnetic metals Cr, Fe and Co too low in energy beside many of their compounds, so one that has been made can seem unstable, most of all where that element is among its competing phases.", "r²SCAN can give a metal moments that are too large, or that the real one lacks, and can choose the wrong order."], "values": {"unscreened_plasma_energy_of_free_electrons_eV": 4.49, "least_unscreened_plasma_energy_over_polarisations_eV": 4.41, "polarisation_of_plasmon_and_onset": "none, as they are those of the mean ε", "lowest_plasmon_eV": 7.13, "interband_onset_eV": null, "reflectance_percent": {"450 nm": 53, "550 nm": 52, "633 nm": 56, "650 nm": 57}, "permittivity_at_633_nm": {"ε1": -0.1, "ε2": 23}, "dip_in_reflectance": {"wavelength_nm": 500, "reflectance_percent": 51}, "interband_ε2": {"0.5 eV": 82, "0.75 eV": 48, "1 eV": 40, "1.25 eV": 32, "1.5 eV": 27, "2 eV": 23, "3 eV": 22, "5 eV": 6.4}, "plasmonic_quality_−ε1/ε2_at_633_nm": 0.0, "colour_CIELAB": {"L*": 78, "a*": 3, "b*": 0, "C*": 3}, "sunlight_absorbed_by_an_opaque_piece_percent": 40, "daylight_through_a_10_nm_film_percent": 21, "width_of_hyperbolic_range_eV": 0.0, "absorption_of_a_small_sphere_in_water_um2_per_um3": {"400 to 700 nm": 11, "700 to 1350 nm": 4.7}, "mean_interband_ε2_from_800_to_2500_nm": 42}, "structure": {"cell": {"a": 2.906, "c": 8.483}, "sites": [["V", "1a", 0, 0, 0], ["Fe", "1d", 0.5, 0.5, 0.5], ["Fe", "2g", 0, 0, 0.3352], ["Fe", "2h", 0.5, 0.5, 0.1691]], "relaxed_in": "r²SCAN", "starting_structure": "a calculated one from the Alexandria database"}, "ground_state": {"method": "r²SCAN", "program": "dft", "energy_above_hull_meV_per_atom": 25, "magnetic_order": "ferrimagnetic"}, "notes_on_the_results": {"notes": ["The free electrons' plasma energy is 4.49 eV (4.4 across c and 4.6 along c). The mean ε₁ first rises through zero at 1.55 eV, but with an ε₂ of 27 that is too damped to count as a plasmon. The lowest zero that is sharp, or has little loss, is the plasmon at 7.13 eV. By axis, the lowest plasmons are: 7.10 eV (a zero at 1.50 eV is too damped) across c and none under 8 eV (a zero at 2.03 eV is too damped) along c.", "Up to 8 eV, the mean ε₂ of the transitions between bands has a local peak of 5.6 at 7.6 eV. It is already over 1 at 0.3 eV, the lowest energy that is looked at, so no onset is given. A clear window, in which it stays under 1 just above the plasmon, is looked for only where the plasmon lies under 5 eV.", "At 633 nm, by axis, ε is 0.24 + 25i across c and −0.79 + 20i along c. Depending on the polarisation, it reflects 57% across c and 54% along c, a contrast of 3 points.", "The absorption of a small sphere of it in water has no strong, clear peak between 0.5 and 5 eV, but rises to 66 μm² per μm³ by 5 eV. The sphere's plasmon needs ε₁ near −3.5 and a small ε₂.", "From 1.50 eV to 2.02 eV, ε₁ is negative for one polarisation and positive for another, and that is the widest of several such stretches. But to count as hyperbolic it has to be larger in size than ε₂ in both, and no such range is 0.05 eV wide. Within that stretch it comes nearest at 1.68 eV, where ε is 2.2 + 27i across c and −2.2 + 25i along c."]}, "run_times": {"this_property": ["r²SCAN single point with independent-particle optics (6 atoms, 1,152 k-points, 107 bands, k·p interpolation between the k-points, spin-polarised): 3.0 min on 4 vCPUs (AMD EPYC)."]}}